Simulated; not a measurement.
{"material": "amorphous La₀.₅Ti₀.₅O₁.₀₇N₀.₄₆ on monolayer MoS₂", "family": "amorphous insulators on monolayer channels", "design": {"channel": "MoS2", "host": "La", "guest": "Ti", "share": 0.5, "nitrogen": 0.3}, "what": "one periodic stack of amorphous La₀.₅Ti₀.₅O₁.₀₇N₀.₄₆ and monolayer MoS₂, with two interfaces", "formula": "La22Mo12Ti22H8N22O48S24", "method": "A stack is periodic, with one perfect trigonal prismatic sheet of 12 formula units between the two faces of a film of the insulator. The film was melted and quenched alone by the learned potential PET-MAD, with every mass set to 25 u, and four hydrogens on each face, which extra anions balance (two H₂O in an oxide). Restraints kept it within 21 Å, the anions apart, and each hydrogen on an anion near its face. That potential, with D3's dispersion, laid the sheet on the film and set the stack's height. Then r²SCAN+rVV10 relaxed its atoms for up to about eight steps at Γ, and r²SCAN at one other k-point lined up the sheet and the film's middle by the potentials at their atoms. The insulator's edges are medians over 6 cells of the glass alone, which PET-MAD quenched and r²SCAN relaxed. They are from PBE0 with 1/ε∞ of exact exchange, in one snapshot of PET-MAD's zero-point and 300 K vibrations. The sheet is cut from the 2H crystal, as r²SCAN+rVV10 relaxes that. Its edges are the free sheet's in HSE06, each moved as spin–orbit coupling moves r²SCAN's. The code is our DFT code, but for the crystal, the spin–orbit shifts and the glass's ε∞, which are VASP's.", "check_against_measurements": {"summary": "This method failed its check, against 20 barriers for holes by photoemission on MoS₂ and WS₂ of one or more layers. A change of insulator was 1.31 eV off (root mean square), where 0.5 was allowed and predicting no change gives 1.28. The values were 1.0 eV off, and the worst, one each of TiO₂ and ZnO, 2.5 eV. Three changes of channel on silica were 0.95 eV off, against 0.57. Six conduction edges by internal photoemission were from 0.4 eV too low to 1.4 eV too high. These figures are from before hydrogen was tethered to the anions in the melt. The channel's gap, which the barrier for electrons subtracts, is unchecked, as are the density, the permittivity and the bonds.", "properties": {}}, "caveats": ["The barriers rest on the dipoles of the film's faces, which the potential and the assumed amount of hydrogen set, and the standard errors leave that out. The potential feels no long-range field, and nothing keeps a film unpolarised. So a stack's barriers are for the film's middle, between faces whose own can differ by 2 eV. An insulator that is grown on a sheet may meet it quite differently, and its screening of the sheet's gap isn't included.", "A stack has a gap if r²SCAN gives it over 0.3 eV at its one k-point. The others are averaged in, and the mean is unsound if they are the majority.", "By our own rule, a cell is partly crystallised if its cations' strongest Bragg peak is over half a perfect crystal's. Glassy ones have 0.15 to 0.4 of it, and some lie between.", "The hybrid's gaps of these glasses can miss those of real films by about 2 eV either way. Silica's is 9.9 eV against a measured 8.9 (Afanas'ev and Stesmans, 2000).", "The quick quench leaves defects in some films, such as molecules of water, or silicon with under four anions."], "against_photoemission": "This very pair wasn't compared. In the check's TiO₂ on monolayer MoS₂, the barrier for holes is within 0.1 eV of one group's measured value. In the check's TiO₂ on multilayer MoS₂, the barrier for holes is 2.49 eV above one group's measured value. Those two groups' measurements conflict by about 2.5 eV, once the calculated change with thickness is allowed for. Nitrogen moves the valence edge, and this design may miss by another amount.", "this_stack": {"electron_barrier_ev": 2.24, "hole_barrier_ev": -0.513, "r2scan_gap_at_one_k_point_ev": 0.923}, "mean_of_all_stacks": {"electron_barrier_ev": 2.257, "hole_barrier_ev": -0.528, "percent_with_a_gap": 81.25}, "partly_crystallised": false, "strongest_bragg_peak_of_the_cations": 0.253, "closest_pair_across_without_hydrogen": {"atoms": "S–O", "angstrom": 2.77}, "hydrogens_on_no_anion": 0, "oxygens_with_two_or_more_hydrogens": 0, "quench_ps": 14.7, "structure_from_learned_potential": {"lattice_angstrom": [[11.0, 0.0, 0.0], [-5.5, 9.526, 0.0], [0.0, 0.0, 24.554]], "sites_fractional": [["Mo", 0.1355, 0.6371, 0.0637], ["S", 0.7996, 0.302, 0.0005], ["S", 0.8018, 0.3071, 0.1274], ["Mo", 0.2994, 0.9697, 0.0659], ["S", 0.9682, 0.6383, 0.0002], ["S", 0.9645, 0.6334, 0.1246], ["Mo", 0.1349, 0.137, 0.066], ["S", 0.8, 0.8055, 0.0015], ["S", 0.8005, 0.8036, 0.129], ["Mo", 0.3011, 0.4704, 0.0654], ["S", 0.9688, 0.1366, 0.0024], ["S", 0.9679, 0.1385, 0.1291], ["Mo", 0.467, 0.8038, 0.0654], ["S", 0.1359, 0.4702, 0.0011], ["S", 0.1341, 0.4716, 0.1278], ["Mo", 0.4672, 0.3051, 0.0661], ["S", 0.1337, 0.9704, 0.0029], ["S", 0.1331, 0.9691, 0.129], ["Mo", 0.6343, 0.6389, 0.0648], ["S", 0.3011, 0.3036, 0.0023], ["S", 0.301, 0.3044, 0.1293], ["Mo", 0.801, 0.9706, 0.0658], ["S", 0.4668, 0.6377, 0.002], ["S", 0.468, 0.6375, 0.1286], ["Mo", 0.6348, 0.138, 0.0656], ["S", 0.3027, 0.8062, 0.0015], ["S", 0.2998, 0.8032, 0.1283], ["Mo", 0.7996, 0.4693, 0.0629], ["S", 0.4664, 0.1374, 0.0039], ["S", 0.4678, 0.1377, 0.1297], ["Mo", 0.9664, 0.8043, 0.0647], ["S", 0.6327, 0.4719, 0.0016], ["S", 0.637, 0.473, 0.1276], ["Mo", 0.9681, 0.3045, 0.0646], ["S", 0.6341, 0.9704, 0.0026], ["S", 0.6333, 0.9716, 0.1288], ["O", 0.1727, 0.6854, 0.7959], ["Ti", 0.0044, 0.4205, 0.6887], ["O", 0.6279, 0.0141, 0.3487], ["Ti", 0.2449, 0.133, 0.3267], ["O", 0.6366, 0.8675, 0.252], ["La", 0.9318, 0.6416, 0.7962], ["Ti", 0.5846, 0.972, 0.7165], ["O", 0.7624, 0.1634, 0.2491], ["O", 0.1015, 0.7871, 0.5349], ["O", 0.1112, 0.6302, 0.6879], ["La", 0.7886, 0.9059, 0.4961], ["N", 0.5919, 0.5009, 0.3588], ["O", 0.0087, 0.6379, 0.4364], ["O", 0.92, 0.0341, 0.8054], ["N", 0.2818, 0.4524, 0.2554], ["O", 0.8093, 0.6715, 0.4836], ["O", 0.3623, 0.4189, 0.6721], ["Ti", 0.3939, 0.4279, 0.7987], ["Ti", 0.225, 0.8143, 0.7214], ["O", 0.1228, 0.4435, 0.6232], ["Ti", 0.1398, 0.648, 0.3067], ["O", 0.1611, 0.393, 0.4656], ["O", 0.5283, 0.4043, 0.7533], ["La", 0.6134, 0.6147, 0.6995], ["N", 0.6636, 0.0573, 0.783], ["N", 0.7439, 0.3469, 0.3386], ["La", 0.134, 0.009, 0.5751], ["Ti", 0.7441, 0.9019, 0.6229], ["La", 0.6082, 0.5405, 0.5424], ["Ti", 0.1836, 0.3153, 0.6516], ["La", 0.5568, 0.6313, 0.269], ["N", 0.5731, 0.9228, 0.4599], ["Ti", 0.859, 0.3146, 0.2934], ["Ti", 0.7729, 0.4578, 0.6372], ["Ti", 0.6151, 0.8676, 0.3899], ["La", 0.0357, 0.2765, 0.8029], ["O", 0.2506, 0.477, 0.8121], ["N", 0.282, 0.6993, 0.4662], ["O", 0.4596, 0.4324, 0.8638], ["O", 0.4953, 0.632, 0.774], ["O", 0.4435, 0.1251, 0.7976], ["O", 0.5508, 0.0827, 0.8904], ["N", 0.0492, 0.2733, 0.7063], ["O", 0.4236, 0.1705, 0.3056], ["La", 0.5375, 0.0695, 0.5834], ["Ti", 0.3416, 0.6817, 0.7996], ["La", 0.397, 0.2159, 0.6955], ["La", 0.8543, 0.0141, 0.2834], ["O", 0.8451, 0.7291, 0.8676], ["O", 0.1859, 0.1397, 0.6586], ["O", 0.6392, 0.2673, 0.5122], ["O", 0.7444, 0.4135, 0.8369], ["La", 0.5248, 0.9946, 0.2652], ["N", 0.8415, 0.3371, 0.6445], ["N", 0.4072, 0.8504, 0.7469], ["O", 0.0611, 0.7214, 0.2339], ["La", 0.6999, 0.1878, 0.4194], ["N", 0.6913, 0.8905, 0.6933], ["N", 0.3502, 0.0641, 0.528], ["Ti", 0.2556, 0.0739, 0.8087], ["La", 0.0404, 0.144, 0.4183], ["Ti", 0.4972, 0.976, 0.8221], ["Ti", 0.0189, 0.8329, 0.279], ["O", 0.6515, 0.7216, 0.5983], ["N", 0.0975, 0.0244, 0.2772], ["N", 0.4024, 0.3588, 0.4925], ["N", 0.2722, 0.0934, 0.8889], ["La", 0.212, 0.6795, 0.5959], ["La", 0.5555, 0.3055, 0.8922], ["Ti", 0.266, 0.389, 0.5239], ["O", 0.1761, 0.0307, 0.3894], ["N", 0.4645, 0.8056, 0.8498], ["O", 0.0632, 0.7573, 0.3385], ["La", 0.7137, 0.8285, 0.8259], ["O", 0.46, 0.1357, 0.4244], ["Ti", 0.9493, 0.6349, 0.5107], ["O", 0.8394, 0.5716, 0.5766], ["O", 0.7958, 0.5339, 0.7042], ["O", 0.921, 0.9332, 0.6248], ["N", 0.2304, 0.2917, 0.3506], ["O", 0.027, 0.0047, 0.4941], ["O", 0.1419, 0.2495, 0.5717], ["La", 0.2523, 0.9113, 0.4455], ["O", 0.9377, 0.4063, 0.7612], ["O", 0.87, 0.1659, 0.4724], ["O", 0.3602, 0.5609, 0.5507], ["N", 0.1744, 0.5434, 0.3658], ["N", 0.1496, 0.9153, 0.7588], ["Ti", 0.4551, 0.7604, 0.5003], ["La", 0.4072, 0.4996, 0.4047], ["N", 0.7996, 0.9034, 0.3964], ["O", 0.0343, 0.4705, 0.2716], ["Ti", 0.1401, 0.387, 0.3192], ["N", 0.2449, 0.223, 0.783], ["O", 0.811, 0.7558, 0.7589], ["La", 0.9829, 0.9886, 0.7222], ["O", 0.5628, 0.6788, 0.4746], ["O", 0.8354, 0.7716, 0.2903], ["La", 0.9312, 0.2795, 0.5573], ["O", 0.583, 0.3751, 0.6269], ["O", 0.5618, 0.1088, 0.6805], ["N", 0.9507, 0.2396, 0.3358], ["O", 0.6004, 0.4465, 0.2513], ["O", 0.4418, 0.8345, 0.5679], ["O", 0.7441, 0.0372, 0.5767], ["O", 0.5044, 0.7036, 0.3542], ["O", 0.0129, 0.5019, 0.5181], ["Ti", 0.585, 0.3603, 0.3137], ["Ti", 0.461, 0.2189, 0.4878], ["Ti", 0.124, 0.5498, 0.4431], ["N", 0.3097, 0.7608, 0.2742], ["La", 0.6942, 0.2982, 0.7575], ["O", 0.2656, 0.8932, 0.6505], ["La", 0.8214, 0.6712, 0.3851], ["H", 0.278, 0.7643, 0.2351], ["H", 0.2848, 0.369, 0.2385], ["H", 0.2506, 0.4938, 0.225], ["H", 0.9976, 0.6494, 0.2088], ["H", 0.2118, 0.1238, 0.9095], ["H", 0.8553, 0.7183, 0.906], ["H", 0.5593, 0.0318, 0.9208], ["H", 0.2689, 0.0124, 0.9103]]}, "structure_after_r2scan": {"lattice_angstrom": [[11.0, 0.0, 0.0], [-5.5, 9.526, 0.0], [0.0, 0.0, 24.554]], "sites_fractional": [["Mo", 0.0761, 0.6095, 0.066], ["S", 0.743, 0.275, 0.0029], ["S", 0.7431, 0.2786, 0.1305], ["Mo", 0.2424, 0.9422, 0.0669], ["S", 0.9091, 0.6096, 0.0022], ["S", 0.906, 0.6062, 0.1282], ["Mo", 0.076, 0.1088, 0.0674], ["S", 0.7427, 0.7782, 0.0033], ["S", 0.743, 0.7748, 0.131], ["Mo", 0.243, 0.4429, 0.067], ["S", 0.9093, 0.1091, 0.0041], ["S", 0.9104, 0.1103, 0.1318], ["Mo", 0.4094, 0.7762, 0.0663], ["S", 0.0763, 0.4418, 0.0031], ["S", 0.0763, 0.4442, 0.1305], ["Mo", 0.4084, 0.276, 0.0669], ["S", 0.0755, 0.9425, 0.0035], ["S", 0.0756, 0.9412, 0.1307], ["Mo", 0.5759, 0.6103, 0.0663], ["S", 0.2416, 0.2757, 0.0034], ["S", 0.2428, 0.276, 0.1308], ["Mo", 0.7434, 0.9432, 0.0683], ["S", 0.4088, 0.6094, 0.0027], ["S", 0.4107, 0.6109, 0.1303], ["Mo", 0.5768, 0.1102, 0.0675], ["S", 0.2433, 0.7768, 0.0024], ["S", 0.2429, 0.7753, 0.1294], ["Mo", 0.7413, 0.4418, 0.0656], ["S", 0.4108, 0.11, 0.0043], ["S", 0.4089, 0.1093, 0.1312], ["Mo", 0.9089, 0.7758, 0.0665], ["S", 0.5744, 0.4432, 0.0029], ["S", 0.5758, 0.4429, 0.1296], ["Mo", 0.9097, 0.2764, 0.0673], ["S", 0.5778, 0.943, 0.0045], ["S", 0.5748, 0.943, 0.1311], ["O", 0.189, 0.6973, 0.7938], ["Ti", 0.0227, 0.4325, 0.687], ["O", 0.6537, 0.0164, 0.3481], ["Ti", 0.266, 0.1448, 0.3214], ["O", 0.6557, 0.8759, 0.2474], ["La", 0.9492, 0.6529, 0.7938], ["Ti", 0.604, 0.9832, 0.7187], ["O", 0.7831, 0.1814, 0.2484], ["O", 0.1144, 0.7904, 0.5385], ["O", 0.1296, 0.6431, 0.6861], ["La", 0.8202, 0.9174, 0.4953], ["N", 0.6092, 0.5082, 0.3546], ["O", 0.038, 0.6593, 0.4354], ["O", 0.9379, 0.0459, 0.8045], ["N", 0.296, 0.4582, 0.2519], ["O", 0.8248, 0.6746, 0.4811], ["O", 0.3779, 0.4292, 0.673], ["Ti", 0.4084, 0.4368, 0.8014], ["Ti", 0.245, 0.8246, 0.7205], ["O", 0.1396, 0.4542, 0.6212], ["Ti", 0.1641, 0.658, 0.3113], ["O", 0.1867, 0.407, 0.4629], ["O", 0.5419, 0.4115, 0.7562], ["La", 0.6262, 0.6206, 0.6998], ["N", 0.6804, 0.0669, 0.786], ["N", 0.7678, 0.362, 0.3404], ["La", 0.1566, 0.019, 0.5756], ["Ti", 0.757, 0.9072, 0.6219], ["La", 0.6222, 0.5499, 0.5413], ["Ti", 0.2011, 0.3268, 0.6501], ["La", 0.579, 0.6397, 0.2681], ["N", 0.6016, 0.9394, 0.4596], ["Ti", 0.8815, 0.3296, 0.2943], ["Ti", 0.7849, 0.464, 0.6361], ["Ti", 0.6382, 0.8698, 0.3917], ["La", 0.0496, 0.2873, 0.802], ["O", 0.2657, 0.4864, 0.8158], ["N", 0.3029, 0.7183, 0.4687], ["O", 0.4708, 0.4376, 0.8671], ["O", 0.5077, 0.6405, 0.7756], ["O", 0.4575, 0.1344, 0.8031], ["O", 0.563, 0.085, 0.8949], ["N", 0.067, 0.2859, 0.7051], ["O", 0.4464, 0.1821, 0.3013], ["La", 0.5566, 0.0796, 0.5866], ["Ti", 0.3572, 0.6896, 0.8015], ["La", 0.4105, 0.224, 0.6969], ["La", 0.8659, 0.0192, 0.2881], ["O", 0.8634, 0.7423, 0.8675], ["O", 0.202, 0.151, 0.6582], ["O", 0.662, 0.2685, 0.512], ["O", 0.7585, 0.4201, 0.8382], ["La", 0.5415, 0.0046, 0.2683], ["N", 0.8562, 0.3451, 0.6448], ["N", 0.4264, 0.8611, 0.7495], ["O", 0.0614, 0.7318, 0.221], ["La", 0.7209, 0.1888, 0.4212], ["N", 0.7116, 0.9028, 0.6935], ["N", 0.3713, 0.0725, 0.5293], ["Ti", 0.2656, 0.0797, 0.809], ["La", 0.07, 0.1575, 0.4178], ["Ti", 0.5113, 0.9847, 0.8233], ["Ti", 0.0347, 0.8417, 0.274], ["O", 0.6651, 0.7225, 0.6017], ["N", 0.1158, 0.0336, 0.2718], ["N", 0.4209, 0.3639, 0.4911], ["N", 0.2624, 0.0805, 0.8903], ["La", 0.2361, 0.6939, 0.594], ["La", 0.5651, 0.3042, 0.8873], ["Ti", 0.2844, 0.3954, 0.5224], ["O", 0.1961, 0.0398, 0.3822], ["N", 0.4745, 0.8131, 0.8529], ["O", 0.0742, 0.7601, 0.3339], ["La", 0.7322, 0.8418, 0.8234], ["O", 0.4766, 0.1393, 0.4243], ["Ti", 0.9646, 0.6409, 0.5102], ["O", 0.8514, 0.5732, 0.5745], ["O", 0.8073, 0.5427, 0.703], ["O", 0.936, 0.9422, 0.6213], ["N", 0.2523, 0.3027, 0.3478], ["O", 0.0619, 0.0021, 0.4881], ["O", 0.1562, 0.2561, 0.5697], ["La", 0.2521, 0.9213, 0.4478], ["O", 0.9554, 0.4217, 0.7599], ["O", 0.8974, 0.1685, 0.4734], ["O", 0.386, 0.5664, 0.5491], ["N", 0.2024, 0.5554, 0.3661], ["N", 0.171, 0.9309, 0.7558], ["Ti", 0.4809, 0.779, 0.4991], ["La", 0.4281, 0.5087, 0.4037], ["N", 0.8257, 0.9126, 0.3944], ["O", 0.0562, 0.4894, 0.2725], ["Ti", 0.1611, 0.3962, 0.3188], ["N", 0.2613, 0.2334, 0.7846], ["O", 0.8298, 0.7675, 0.7579], ["La", 0.9985, 0.0002, 0.7194], ["O", 0.5857, 0.6955, 0.4701], ["O", 0.8529, 0.7829, 0.2881], ["La", 0.9448, 0.2877, 0.5575], ["O", 0.5945, 0.3759, 0.6263], ["O", 0.5808, 0.1205, 0.6843], ["N", 0.9718, 0.2526, 0.3362], ["O", 0.6346, 0.4619, 0.248], ["O", 0.4696, 0.8438, 0.5688], ["O", 0.7612, 0.0457, 0.5767], ["O", 0.5256, 0.7133, 0.3513], ["O", 0.0272, 0.5065, 0.5132], ["Ti", 0.6099, 0.3706, 0.3111], ["Ti", 0.4842, 0.2244, 0.4876], ["Ti", 0.1488, 0.5656, 0.4442], ["N", 0.3229, 0.7805, 0.2724], ["La", 0.7139, 0.309, 0.756], ["O", 0.2955, 0.9076, 0.6498], ["La", 0.8426, 0.6784, 0.3828], ["H", 0.2829, 0.7782, 0.2342], ["H", 0.3004, 0.3759, 0.2349], ["H", 0.2617, 0.4973, 0.2218], ["H", 0.999, 0.6317, 0.2241], ["H", 0.1963, 0.1082, 0.9079], ["H", 0.8606, 0.7168, 0.905], ["H", 0.5608, 0.0177, 0.9206], ["H", 0.2517, 0.995, 0.9106]]}, "definitions": "The barrier for holes is the channel's valence edge less the insulator's, and that for electrons is the insulator's conduction edge less the channel's. By our own rule, the glass's valence edge passes over one filled level for every 20 anions, which in oxides usually puts it 0.2 to 0.7 eV under the highest, and with nitrogen can put it further. Its conduction edge passes over up to as many empty levels that are spread over fewer than ten atoms.", "run_times": ["r²SCAN and HSE06 on the channel in our DFT code, 2 runs (3 to 12 atoms): 8 to 30 s each on 16 vCPUs (AMD EPYC, Intel Xeon).", "melt, quench and vibrations of the glass with PET-MAD, 6 runs (101 atoms): 1,423 to 3,233 s each on 4 vCPUs (AMD EPYC).", "r²SCAN relaxation of the glass in our DFT code, 6 runs (101 atoms): 284 to 689 s each on 16 vCPUs (AMD EPYC, Intel Xeon).", "levels of the glass in our DFT code, once with HSE06 and twice with dielectric-dependent PBE0, 6 runs (101 atoms): 313 to 1,144 s each on 16 vCPUs (AMD EPYC, Intel Xeon).", "melt and quench of the film with PET-MAD, 16 runs (122 atoms): 1,397 to 2,246 s each on 4 vCPUs (AMD EPYC).", "relaxation of the sheet on the film with PET-MAD and D3, 16 runs (158 atoms): 361 to 714 s each on 4 vCPUs (AMD EPYC).", "r²SCAN+rVV10 relaxation of the stack in our DFT code, 16 runs (158 atoms): 100 to 171 s each on 16 vCPUs (AMD EPYC, Intel Xeon)."]}